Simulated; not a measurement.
{"formula": "Ni2Pt6Ga", "space_group": "C2/m", "property": "electric field gradients and quadrupole couplings", "method": {"name": "r²SCAN", "program": "our DFT code", "known_error": "These runs use our DFT code's usual PAW data, as the ground state did."}, "notes": ["The gradients are for atoms at rest. Vzz is the tensor's principal value of largest size. A coupling is the size of eQVzz/h, for the isotope's tabulated quadrupole moment Q (Stone, IAEA, INDC(NDS)-0833, 2021). A site's number counts its element's sites in the structure's order.", "Spin–orbit coupling is left out, which can move the gradients at and beside Pt. In our tests it moved some heavy elements' by next to nothing, and Bi's in Bi₂Se₃ by over half.", "The gradients are those of the magnetic state, whose order, uneven filling of the orbitals or slight distortion can give a site a gradient or an asymmetry that the structure's symmetry forbids. Where it makes a site's atoms differ, the largest is given. An NQR line leaves out the hyperfine field of that order, which would split it.", "The remaining notes are on the crystal's structure and ground state.", "r²SCAN can give a metal moments that are too large, or that the real one lacks, and can choose the wrong order."], "caution": "Some of these results are doubtful; see the notes after them.", "structure": {"cell": {"a": 8.481, "b": 3.894, "c": 8.064, "beta": 105.42}, "sites": [["Ni", "4i", 0.3237, 0, 0.7689], ["Pt", "4i", 0.0057, 0, 0.3179], ["Pt", "4i", 0.3362, 0, 0.4466], ["Pt", "4i", 0.339, 0, 0.1004], ["Ga", "2a", 0, 0, 0]], "relaxed_in": "r²SCAN", "starting_structure": "a calculated one from the Alexandria database"}, "values": {"sites": {"Ni": {"Vzz_1e21_V_per_m2": 2.36, "asymmetry": 0.75, "isotope": "61Ni", "quadrupole_coupling_size_MHz": 9.24, "highest_NQR_line_MHz": 5.03}, "Pt1": {"Vzz_1e21_V_per_m2": 6.11, "asymmetry": 0.27, "Vzz_axis": "at 13° to its shortest bond (to Ga)"}, "Pt2": {"Vzz_1e21_V_per_m2": -1.64, "asymmetry": 0.19, "Vzz_axis": "at 37° to its shortest bond (to Ni)"}, "Pt3": {"Vzz_1e21_V_per_m2": 11.9, "asymmetry": 0.3, "Vzz_axis": "at 48° to its shortest bond (to Ga)"}, "Ga": {"Vzz_1e21_V_per_m2": -5.27, "asymmetry": 0.58, "isotope": "69Ga", "quadrupole_coupling_size_MHz": 21.8, "highest_NQR_line_MHz": 11.5}}}, "ground_state": {"method": "r²SCAN", "program": "our DFT code", "energy_above_hull_meV_per_atom": 26, "magnetic_order": "ferromagnetic"}, "notes_on_the_results": {"notes": ["By Löwdin's projections in our DFT code, Pt1's d orbitals hold 9.00 electrons, and dxy + dx²−y² − (dxz + dyz)/2 − dz² is −0.01, with z along the axis of Vzz; Pt2's d orbitals hold 9.01 electrons, and dxy + dx²−y² − (dxz + dyz)/2 − dz² is +0.02, with z along the axis of Vzz; Pt3's d orbitals hold 9.02 electrons, and dxy + dx²−y² − (dxz + dyz)/2 − dz² is −0.11, with z along the axis of Vzz. These counts move charge from anions to cations, so they compare only between sites with like neighbours, and to about 0.03 electron. A positive imbalance makes Vzz more positive, but uneven p orbitals, which aren't counted, often outweigh it.", "The gradient at Pt1, Pt2 and Pt3 is what is left of large parts that cancel.", "The gradient at Ni is less sure than the known error says. In our repeats of gradients over 0.3 × 10²¹ V/m² that passed our other checks, our DFT code's and VASP's sizes differed by over a quarter at 17 of 48 sites of Ni, against 4% of the sites of most other elements.", "At Ni and Ga, a coarser mesh of k-points may change the gradient by up to a quarter, or by 0.04 × 10²¹ V/m² where it is small.", "We haven't compared a gradient at Pt1, Pt2 and Pt3 with measurement, so the known error doesn't cover it.", "The remaining notes are on the crystal's structure and ground state.", "Another structure of this formula, one from Alexandria in space group P4_2/mnm, lies 9 meV per atom below the crystal."]}, "run_times": {"this_property": ["Our DFT code, r²SCAN single point with electric field gradients (9 atoms, 3,456 k-points, spin-polarised): 5.9 min on 16 vCPUs (Intel Xeon).", "Our DFT code, r²SCAN single point with electric field gradients on a coarser k-mesh as a check (9 atoms, 1,536 k-points, spin-polarised): 3.0 min on 16 vCPUs (Intel Xeon).", "Our DFT code, r²SCAN single point (9 atoms, 784 k-points, spin-polarised): 70 s on 16 vCPUs (AMD EPYC).", "Together these used 2.7 vCPU-hours."]}}